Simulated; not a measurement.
{"formula": "Ti3O5(OH)2", "space_group": "C2/m", "property": "relaxed structure and ground state", "method": {"name": "HSEsol", "program": "dft", "in_general": "The crystal is relaxed with density functional theory in a plane-wave PAW code, using HSEsol, a hybrid of PBEsol with a quarter of exact exchange at short range, with spin. DFT starts from a learned potential's guess (PET-MAD or PET-OMat) where that lies near the starting structure, and from the starting structure too where the guess goes far. A few collinear magnetic orders are tried wherever a moment survives, and the relaxation keeps the starting symmetry unless such an order lowers it. All this is at 0 K, for perfectly ordered crystals, without zero-point energy, spin–orbit coupling, a Hubbard U or long-range dispersion forces. Here r²SCAN relaxes each crystal first and searches its magnetic orders. HSEsol then relaxes it again on a coarser k-mesh, and its energy is corrected to the usual mesh by the change that r²SCAN shows between the two. In HSE06, where we tested it, that leaves an error of about 2 meV per atom in an insulator, and up to 20 in a metal. Where both functionals give a crystal no moments and a gap of over 0.15 eV, and r²SCAN shows that the coarser mesh displaces its structure, that is corrected in the same way.", "caveats": ["HSEsol keeps HSE06's screening length, which HSE06's authors chose partly by its agreement with 13 solids' measured band gaps, and this crystal may have been among them."]}, "structure": {"cell": {"a": 15.983, "b": 3.709, "c": 9.307, "beta": 99.56}, "sites": [["Ti", "4i", 0.1246, 0, 0.344], ["Ti", "4i", 0.1753, 0, 0.0139], ["Ti", "4i", 0.2298, 0, 0.7151], ["O", "4i", 0.0169, 0, 0.3496], ["O", "4i", 0.0812, 0, 0.1102], ["O", "4i", 0.1357, 0, 0.8274], ["O", "4i", 0.1717, 0, 0.5418], ["O", "4i", 0.2387, 0, 0.2442], ["O", "4i", 0.2928, 0, 0.9566], ["O", "4i", 0.3458, 0, 0.6736], ["H", "4i", 0.0205, 0, 0.0993], ["H", "4i", 0.042, 0, 0.7004]], "relaxed_in": "HSEsol", "starting_structure": "a calculated one from the Materials Project", "before_relaxation": {"space_group": "C2/m", "cell": {"a": 16.74, "b": 3.778, "c": 9.507, "beta": 100.28}, "sites": [["Ti", "4i", 0.1271, 0, 0.3397], ["Ti", "4i", 0.1771, 0, 0.007], ["Ti", "4i", 0.2311, 0, 0.7113], ["O", "4i", 0.0217, 0, 0.3448], ["O", "4i", 0.0868, 0, 0.1059], ["O", "4i", 0.1393, 0, 0.8204], ["O", "4i", 0.1746, 0, 0.5368], ["O", "4i", 0.2386, 0, 0.2476], ["O", "4i", 0.2925, 0, 0.9601], ["O", "4i", 0.3452, 0, 0.6755], ["H", "4i", 0.0282, 0, 0.0948], ["H", "4i", 0.037, 0, 0.6942]]}}, "values": {"volume_Å3_per_atom": 11.34, "density_g_per_cm3": 3.14, "formation_energy_eV_per_atom": -2.675, "band_gap_eV": 4.88, "least_direct_gap_eV": 4.95, "magnetic_order": "none"}, "notes_on_the_results": {"notes": ["Relaxed Ti₃O₅(OH)₂: space group C2/m, 24 atoms in the primitive cell, 11.34 Å³ per atom, 3.14 g/cm³", "Neighbours: Ti1 has 6 O (4 at 1.73 to 1.93 and 2 at 2.17 to 2.18 Å) [TiO₆ octahedron, uneven bonds, angles 74 to 105°]. Ti2 has 6 O at 1.75 to 2.21 Å [TiO₆ octahedron, uneven bonds, angles 78 to 107°]. Ti3 has 6 O (1 at 1.72, 4 at 1.94 to 1.97 and 1 at 2.31 Å) [TiO₆ octahedron, uneven bonds, angles 74 to 105°]. O1 has 1 H at 0.98 Å and 1 Ti at 1.73 Å. O2 has 1 H at 0.96 Å and 2 Ti at 1.87 and 2.17 Å (Ti–O–Ti 109°). O3 has 2 Ti at 1.75 and 1.97 Å (110° apart). O4 has 2 Ti at 1.72 and 1.87 Å (171° apart). O5 has 4 Ti (2 at 1.94, 1 at 2.18 and 1 at 2.21 Å, the nearest two 145° apart). O6 has 4 Ti (2 at 1.93, 1 at 2.04 and 1 at 2.31 Å). O7 has 3 Ti (2 at 1.93 and 1 at 1.95 Å). H1 has 1 O at 0.96 Å, and faces 1 O at 2.32 Å (O–H···O 130°). H2 has 1 O at 0.98 Å, and faces 1 O at 1.75 Å (O–H···O 166°). The shortest Ti–Ti distance is 3.05 Å.", "The strongest bonds, judged by their lengths, form layers, and the shortest contact between those is O–H at 1.75 Å. Between atoms other than H it is O–O at 2.71 Å.", "DFT ends in this structure both from the starting structure and from a learned potential's guess. Those two relaxations were in r²SCAN, from whose result HSEsol went on.", "Formation energy: −2.675 eV per atom, from ω-Ti (space group P6/mmm, ferrimagnetic in the lowest state that our search found in HSEsol, unlike the real metal; HSEsol puts this form 27 meV per atom lower than hcp Ti), O₂ molecules and H₂ molecules.", "Magnetism: no moments.", "r²SCAN had relaxed the crystal to 11.62 Å³ per atom.", "Band gap (HSEsol): 4.88 eV, indirect, from a point near k = (0.17, 0.17, 0.33) to the zone-boundary point k = (1, 0, 0). The least direct gap is 4.95 eV, at a point near k = (0.23, 0, 0.27). On this structure r²SCAN's gap is 3.68 eV, and its least direct gap is 3.74 eV. Here k is in the reciprocal axes of the conventional cell."]}, "run_times": {"this_calculation": ["r²SCAN single point, 3 runs (24 atoms): from 5 s (15 k-points) to 10 s (36 k-points, spin-polarised) on 4 vCPUs (AMD EPYC), summing to 25 s.", "r²SCAN single point (24 atoms, 150 k-points): 19 s on 16 vCPUs (Intel Xeon).", "r²SCAN relaxation, 4 runs (24 atoms): from 6 s (24 k-points, 5 steps) to 13 s (36 k-points, 11 steps) on 16 vCPUs (AMD EPYC), summing to 34 s.", "HSEsol relaxation (24 atoms, 15 k-points, 11 steps): 4.2 min on 16 vCPUs (AMD EPYC).", "r²SCAN single point with band energies, 2 runs (24 atoms, 36 k-points): 8 s (bands at 39 k-points) and 10 s (bands at 90 k-points) on 16 vCPUs (Intel Xeon).", "HSEsol single point with band energies (24 atoms, 25 k-points, bands at 6 k-points): 1.8 min on 16 vCPUs (Intel Xeon).", "Together these used 1.9 vCPU-hours."]}}